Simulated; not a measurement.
{"formula": "La2CoAgN", "space_group": "P4/mmm", "property": "relaxed structure and formation energy", "method": {"name": "r²SCAN", "program": "dft", "known_error": "On magnetic metals in our tests, it missed measured formation enthalpies by 0.08 eV per atom and volumes by 2% on average. Its competing phases and elements may have used any of our builds. Put on one zero, their energies agreed within 0.13 meV per atom in nine of ten, but about one magnetic run in fifty ended in another state."}, "notes": ["A learned potential took the relaxation's first steps, and DFT finished it. No distortion of lower symmetry was looked for, except any that an order of spins or orbitals brings, so the crystal may be unstable against one.", "The hull is built from a list of measured and predicted phases of these elements, in the same method. Most of those were relaxed by a learned potential and then loosely by DFT, which in a few left the potential's cell as it was.", "In our tests the cohesive energies of 22 transition metals missed by 0.4 eV per atom on average, and a compound carries its elements' errors in proportion.", "The states at the Fermi level are averaged over about 0.1 eV.", "Our list of phases has no other structure of this formula, so none was compared.", "r²SCAN can give a metal moments that are too large, or that the real one lacks, and can choose the wrong order.", "r²SCAN puts the magnetic metals Cr, Fe and Co too low in energy beside many of their compounds, so this crystal's energy above the hull may be too high."], "values": {"formation_energy_eV_per_atom": -0.628, "energy_above_hull_meV_per_atom": 93, "cohesive_energy_eV_per_atom": 4.68, "band_gap_eV": 0.0, "states_at_fermi_level_per_eV_per_atom": 0.6, "unenhanced_sommerfeld_coefficient_mJ_per_K2_per_mol_of_atoms": 1.41, "density_g_per_cm3": 7.37, "volume_Å3_per_atom": 20.67, "magnetic_order": "antiferromagnetic", "kind_of_order_is_decided_in_this_method": true, "net_moment_μB_per_formula_unit": 0.0, "dimensions_of_bonding": 3, "is_polar": false, "nearest_neighbours_Å": {"Co–N": 1.84, "La–N": 2.65, "La–Ag": 3.23}, "neighbours": {"La": "2 N at 2.65 Å (180° apart), 4 Co at 3.23 Å, 4 Ag at 3.23 Å and 6 La (2 at 3.68 and 4 at 3.75 Å)", "Co": "2 N at 1.84 Å (180° apart) and 8 La at 3.23 Å", "Ag": "8 La at 3.23 Å and 2 Ag at 3.68 Å", "N": "2 Co at 1.84 Å (180° apart) and 4 La at 2.65 Å [NCo₂La₄ octahedron]"}, "shortest_distances_of_other_pairs_Å": {"Co–Co": 3.68, "Co–Ag": 3.75}, "lowest_mixture_of_other_formulas": [{"formula": "La3AgN", "space_group": "Pnma", "share_of_atoms": 0.333, "formation_energy_eV_per_atom": -0.757, "structure_is_by_analogy": true}, {"formula": "LaN", "space_group": "I4mm", "share_of_atoms": 0.267, "formation_energy_eV_per_atom": -1.531, "structure_is_from": "our own calculations"}, {"formula": "LaAg2", "space_group": "Imma", "share_of_atoms": 0.2, "formation_energy_eV_per_atom": -0.3, "structure_is_from": "the Materials Project"}, {"formula": "Co", "share_of_atoms": 0.2}], "energy_above_that_mixture_meV_per_atom": 93}, "structure": {"cell": {"a": 5.299, "c": 3.681}, "sites": [["La", "2e", 0, 0.5, 0.5], ["Co", "1a", 0, 0, 0], ["Ag", "1c", 0.5, 0.5, 0], ["N", "1b", 0, 0, 0.5]], "relaxed_in": "r²SCAN", "before_relaxation": {"source": "a calculated one from the Alexandria database", "space_group": "P4/mmm", "cell": {"a": 5.34, "c": 3.624}, "sites": [["La", "2e", 0, 0.5, 0.5], ["Co", "1a", 0, 0, 0], ["Ag", "1c", 0.5, 0.5, 0], ["N", "1b", 0, 0, 0.5]]}}, "notes_on_the_results": {"notes": ["The formation energy is relative to double hcp La, ferromagnetic fcc Co (lower in r²SCAN than its usual form), fcc Ag and N₂ molecules.", "The LaN in the mixture lies 12 meV per atom below a measured form, which is in space group Fm-3m (COD 1537959)."]}, "run_times": {"relaxation_and_ground_state": ["The learned potential PET-OMat, first guess at the structure, which DFT may not use (5 atoms): 8 s on 4 vCPUs (AMD EPYC).", "r²SCAN single point, 11 runs: from 5 s (5 atoms, 90 k-points, spin-polarised) to 33 s (10 atoms, 216 k-points, spin-polarised, light settings) on 4 vCPUs (AMD EPYC), summing to 3.7 min.", "r²SCAN single point, 3 runs (spin-polarised): from 18 s to 22 s (both of those: 20 atoms, 128 k-points, light settings) on 16 vCPUs, summing to 61 s.", "r²SCAN relaxation (5 atoms, 350 k-points, spin-polarised, 5 steps): 21 s on 4 vCPUs (AMD EPYC).", "r²SCAN relaxation, 3 runs (10 atoms, spin-polarised): from 17 s (192 k-points, 5 steps) to 57 s (192 k-points, 9 steps) on 16 vCPUs (AMD EPYC), summing to 92 s.", "r²SCAN single point with band energies (10 atoms, 420 k-points, bands at 203 k-points, spin-polarised): 29 s on 16 vCPUs (AMD EPYC).", "Together these used 65 vCPU-minutes."]}}